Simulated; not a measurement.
{"formula": "Na2FeSnF6", "space_group": "P1", "property": "effective masses", "method": {"name": "r²SCAN+U without spin–orbit coupling or phonons, as the bare bands' conductivity masses, averaged over each edge's carriers at 300 K", "program": "The DFT code and BoltzTraP2 26.3.1"}, "notes": ["A carrier's mass is the harmonic mean over directions.", "The distance to the next band is the least at one k-point, among the states within 0.1 eV of the edge.", "A density-of-states mass is that of one band with both spins which would hold as many carriers.", "Spin–orbit coupling on its heavy atoms can change the masses markedly.", "The moments are held in their order, which a real crystal may have lost at 300 K. Another order, even of nearly the same energy, can halve or double a heavy mass.", "Values are capped at 50 mₑ. A heavier mass is only rough, and the interpolation's noise can make it far too light.", "These masses can depend strongly on the U, and with the same U two codes differed by a quarter in one of our tests. Real carriers in such a crystal may hop as small polarons, which are left out.", "Coordinates of k are in the reciprocal axes of the conventional cell.", "The remaining notes are on the crystal's structure and ground state.", "In our tests on five chlorides and bromides, the gap in r²SCAN with a U was up to 1.5 eV too narrow. We have tested no fluoride, whose gap may be several eV too narrow.", "r²SCAN+U can choose the wrong magnetic order, or give one to a crystal that really has none.", "With a U, an order of the d orbitals can distort a crystal far more than it really does."], "caution": "Some of these results are doubtful; see the notes after them.", "values": {"electron_mass_mₑ": 0.87, "electron_masses_by_direction_mₑ": {"at 10° from the normal to the ab plane": 0.76, "at 17° from a": 0.92, "at 15° from b": 0.94}, "electron_density_of_states_mass_mₑ": 0.54, "effective_density_of_conduction_states_at_300_K_per_cm3": 9.9e+18, "conduction_bottom_at": "zone-boundary point k = (0, 0, 0.5)", "distance_to_the_next_conduction_band_of_its_spin_eV": 2.19, "distance_to_the_conduction_bottom_of_the_other_spin_eV": 0.14, "hole_mass_mₑ": 28, "hole_masses_by_direction_mₑ": {"at 21° from [11−1]": 14, "at 24° from [1−1−1]": 33, "at 10° from [1−11]": "over 50"}, "hole_density_of_states_mass_mₑ": 14, "effective_density_of_valence_states_at_300_K_per_cm3": 1.3e+21, "valence_top_at": "zone-boundary point k = (0, 0.5, 0.5)", "distance_to_the_next_valence_band_of_its_spin_eV": 1.0, "distance_to_the_valence_top_of_the_other_spin_eV": 0.6}, "structure": {"cell": {"a": 5.779, "b": 5.784, "c": 5.852, "alpha": 60.68, "beta": 61.03, "gamma": 60.22}, "sites": [["Na", "1a", 0, 0, 0], ["Na", "1a", 0.4935, 0.4889, 0.5208], ["Fe", "1a", 0.7873, 0.7859, 0.6427], ["Sn", "1a", 0.2754, 0.2688, 0.1848], ["F", "1a", 0.0482, 0.6684, 0.8486], ["F", "1a", 0.1685, 0.6165, 0.3487], ["F", "1a", 0.4185, 0.0628, 0.8529], ["F", "1a", 0.6241, 0.8525, 0.3672], ["F", "1a", 0.6508, 0.4174, 0.86], ["F", "1a", 0.8549, 0.1653, 0.3514]], "relaxed_in": "r²SCAN+U (U = 2.5 eV on Fe)", "starting_structure": "a calculated one from the Alexandria database"}, "ground_state": {"method": "r²SCAN+U", "program": "dft", "energy_above_hull_meV_per_atom": 86, "magnetic_order": "ferromagnetic", "kind_of_order_is_decided_in_this_method": false}, "notes_on_the_results": {"notes": ["Holes, whose edge lies at the zone-boundary point k = (0, 0.5, 0.5): 14.1 mₑ at 21° from [11−1], 32.8 at 24° from [1−1−1] and 220 at 10° from [1−11], with a harmonic mean of 28.3. Their density-of-states mass, that of one band with both spins which would hold as many carriers as all their valleys do, is 14.3 mₑ. At the edge's own wavevector, the next band of its spin lies 1.15 eV lower. Among the states within 0.1 eV of the edge, that vertical distance falls to about 1.00 eV. The other spin's edge lies about 0.60 eV lower.", "The remaining notes are on the crystal's structure and ground state.", "The crystal's relaxation began in space group R3 with 10 atoms in the primitive cell, and didn't keep that symmetry.", "The magnetic order is undecided, since the lowest states are too close to rank with confidence.", "The gap depends on the order: in r²SCAN+U and on the same k-points, another state, with opposed spins and no net moment, has a gap that is 0.09 eV wider."], "on_the_method": {"known_error": "We have no test on magnets or on bands as narrow as its holes', whose masses depend strongly on the functional and the U, and whose real carriers often hop as small polarons."}}, "run_times": {"this_property": ["r²SCAN+U single point with band energies, 6 runs (10 atoms, 360 k-points, spin-polarised): from 47 s (bands at 1 k-point) to 99 s (bands at 320 k-points) on 16 vCPUs (Intel Xeon), summing to 6.8 min.", "BoltzTraP2, band interpolation and Boltzmann transport (10 atoms, 3 bands, 692 irreducible k-points): 11 s on 4 vCPUs (AMD EPYC).", "Together these used 1.8 vCPU-hours."]}}